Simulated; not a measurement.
{"formula": "SrZnNi2F8", "space_group": "Cmmm", "property": "orbital make-up of the electronic states", "method": {"name": "r²SCAN+U (U = 2.4 eV on Ni), with Löwdin's projections of the states", "program": "our DFT code", "known_error": "In our tests on eleven compounds of Cr to Ni, VASP's U, which acts on other orbitals than our DFT code's, gave the d states 1 to 9 points more of the valence edge, in one made the lowest empty state another band's, and moved the d states' centre up by up to 0.4 eV and the anion's p down by up to 0.6 in the five where those were compared, while another choice of orbitals often changes a share by 10 to 60% of itself."}, "notes": ["Our DFT code projects the states on free atoms' orbitals, made orthogonal by Löwdin's method, and our own script averages over energy, so counts and shares are approximate.", "A shell's centre is the mean energy of the middle 80% of its filled states, over all its element's atoms, and its marks are the means around their 10% and 90% points. Its count includes its share of the bonds, so a formally empty shell has one too.", "What a shell has below the lowest energy that is counted, as in the 2s bands of N, O and F, is left out, so its count can be short.", "In our tests against measurement (in arXiv:1505.05245 and arXiv:2007.11150), r²SCAN put the d states of Zn and Cd 1.6 to 3.2 eV too high.", "Energies are from the valence-band top, and states are counted down to −12 eV, or −17 for Zn 3d. A shell may have gaps between its marks, so its centre is a mean and needn't be a level. Weight in a distant band can pull a mark far out, and the centre too.", "The U lowers the filled states of the shell that it acts on and raises the empty ones, so these figures depend on its size.", "The shares of the highest filled and the lowest empty state are means over any states that are degenerate with them. Those within 0.3 eV can differ, since a flatter band nearby can outweigh that state.", "The rest of the states lies in shells that aren't named, such as most elements' outer s, or in no orbital, as between the atoms. Most metals' empty p shells aren't projected on, so their neighbours' counts and shares take in part of that weight.", "The empty d shell of Sr is projected on for the shares, and not for the counts.", "The d shell of Sr is wide enough to take in part of the neighbours' states, so its weight in the filled states can be too high.", "The remaining notes are on the crystal's structure and ground state.", "In our tests on five chlorides and bromides, the gap in r²SCAN with a U was up to 1.5 eV too narrow. We have tested no fluoride, whose gap may be several eV too narrow.", "r²SCAN+U can choose the wrong magnetic order, or give one to a crystal that really has none."], "structure": {"cell": {"a": 6.806, "b": 7.045, "c": 6.538}, "sites": [["Sr", "2a", 0, 0, 0], ["Zn", "2d", 0, 0, 0.5], ["Ni", "4l", 0, 0.5, 0.2647], ["F", "4i", 0, 0.332, 0], ["F", "4j", 0, 0.3057, 0.5], ["F", "8o", 0.21, 0, 0.2851]], "relaxed_in": "r²SCAN+U (U = 2.4 eV on Ni)", "starting_structure": "a calculated one from the Alexandria database"}, "values": {"filled_shells": {"Zn 3d": {"electrons_per_atom": 10.0, "centre_eV": -3.09, "lower_mark_eV": -4.6, "upper_mark_eV": -1.1}, "Ni 3d": {"electrons_per_atom": 8.1, "centre_eV": -1.54, "lower_mark_eV": -4.3, "upper_mark_eV": -0.2}, "F 2p": {"electrons_per_atom": 5.7, "centre_eV": -2.57, "lower_mark_eV": -4.5, "upper_mark_eV": -0.8}}, "shares_within_0.3_eV_of_the_valence_band_top_percent": {"Ni 3d": 63, "F 2p": 32, "Zn 3d": 4, "the rest": 1}, "shares_within_0.3_eV_of_the_conduction_band_bottom_percent": {"Ni 3d": 87, "F 2p": 7, "the rest": 5}, "shares_of_the_highest_filled_state_percent": {"F 2p": 51, "Ni 3d": 34, "Zn 3d": 13, "the rest": 1}, "shares_of_the_lowest_empty_state_percent": {"Ni 3d": 87, "F 2p": 5, "the rest": 7}}, "ground_state": {"method": "r²SCAN+U", "program": "our DFT code", "energy_above_hull_meV_per_atom": 87, "magnetic_order": "antiferromagnetic"}, "run_times": {"this_property": ["Our DFT code, r²SCAN+U single point with density of states, 2 runs (24 atoms, 80 k-points, 588-point k-mesh for the density of states, spin-polarised): 47 to 61 s each on 16 vCPUs (AMD EPYC).", "Of these, the runs added for the analysis of the shells (methods run: r²SCAN+U) used 16 vCPU-minutes.", "Of these, the runs added for the analysis of the band edges (methods run: r²SCAN+U) used 13 vCPU-minutes.", "A calculation may also rest on runs that weren't added for it."]}}